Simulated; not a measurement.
{"property": "adsorption energy", "adsorbate": "Zr(NEtMe)4", "adsorbate_name": "tetrakis(ethylmethylamido)zirconium", "adsorbate_formula": "C12H32N4Zr", "surface": "bare C54-TiSi₂(001)", "series": ["Adsorption of compounds of Zr on bare C54-TiSi₂(001), changing the ligands", "Adsorption of the compounds M(NEtMe)4 on bare C54-TiSi₂(001), changing the central atom M", "Adsorption of Zr(NEtMe)4 on bare silicides and aluminides, changing the compound"], "definition": "The energy of the slab with one adsorbate, less those of the relaxed clean slab and the free adsorbate, so that a negative one means binding. It has no zero-point, thermal or spin–orbit term.", "method": "Plane-wave PAW DFT, with a dipole correction and Gaussian smearing of 0.2 eV, extrapolated to none. r²SCAN+rVV10 relaxed the slabs at a cutoff of 570 eV with a shifted 2×2 mesh, and their energies are single points with a Γ-centred 3×3 mesh. rev-vdW-DF2, vdW-DF2 and optB88-vdW each relaxed the lowest structure and its references again, with no search of its own (so a looser form may be lower in it) and with the slab scaled to its own lattice, at 510 eV (570 for vdW-DF2 and optB88-vdW). The free adsorbate is in a box, at Γ with 0.01 eV of smearing, relaxed from a conformer that the learned potential OrbMol chose. The DFT code's cutoffs are the middle of a smooth edge, and its single points have its search for lower electronic states. The slab's runs have no spin.", "slab": "The slab was cut from the bulk crystal, with 4 atomic layers. The lowest 2 are held at the bulk's places. Its cell has 32 Ti and 64 Si, and one adsorbate on one side, which is 0.64 per nm².", "search": "The learned potential PET-MAD with D3 and another learned potential proposed poses from 240 starts and 48 further moves. DFT took a few steps in 10 trials, and went on to relax 3. The search was for the whole molecule, and didn't look for its reactions, whose products may lie much lower. Starts were put in contact, so a barrier may lie between the gas and a structure here.", "known_errors": "This sort of face wasn't checked against measurements. On others r²SCAN+rVV10 mostly bound small adsorbates too strongly, with mean errors of 23% for atoms, radicals and CO on bare metals, 31% for other molecules there and 41% on bare conducting compounds. Against the RPA on its own structures, on Cu, Ru, Mo and TiN, r²SCAN+rVV10 bound molecules more strongly by 0.42 eV on average (44%, in 38 cases), and atoms and radicals by 0.45 eV (12%, in 17). rev-vdW-DF2 did so by 21% and 13%. In 70 random cases, two searches that were at least as thorough as this one differed by over 0.05 eV in five (by up to 1.2 eV, or about 50%), and in a sixth only one of them found a minimum with the molecule whole. So a lower structure is missed in a few per cent or more. In 25 cases, 1.3 to 2 times the area moved the energy by 0.02 eV on average (1%), and 0.19 at most. On ten metallic faces two more held layers moved CO's and O's energies by 0.06 eV on average (2%), and by 0.13 at most.", "notes": ["This four-layer slab takes a slight (2×1) distortion, which is calculated and not a measured one.", "Relaxed again without the adsorbate, the slab ended 0.09 eV below its first form in r²SCAN+rVV10, and the energies count from that lower one. The search was then made again on the lowered slab, and its counts are of that second one.", "The energies here count from a higher, metastable form."], "adsorption_energy_eV": {"r²SCAN+rVV10": -3.49, "rev-vdW-DF2": -3.23, "vdW-DF2": null, "optB88-vdW": -3.41}, "why_null": {"vdW-DF2": "The slab doesn't keep its form in that functional, where atoms of the clean one moved by up to 1.4 Å."}, "agreement": "The 3 functionals agree on the sign. They span 0.26 eV, or 7% of r²SCAN+rVV10's value.", "log10_of_the_desorption_rate_per_s": {"about": "Only an estimate, which takes the binding energy for the barrier. Its prefactor of 1e16 per second is assumed, and could be off by two or three powers of ten. Each 0.1 eV of error in the energy is about another, and r²SCAN+rVV10 mostly binds too strongly, so the true rate is probably higher, and may lie outside the range. A reaction may come first.", "150 °C": {"r²SCAN+rVV10": -26, "range_over_the_functionals": [-26, -22]}, "300 °C": {"r²SCAN+rVV10": -15, "range_over_the_functionals": [-15, -12]}}, "in_r²SCAN+rVV10": {"geometry": {"about": "A bond here is a distance within 0.4 Å of the sum of two covalent radii, or 0.3 Å with H.", "binding": "2 of its N are each bonded to 1 Ti of the surface; its Zr is bonded to 2 Si of the surface; 1 of its C is bonded to 1 Ti of the surface.", "bonds_to_the_surface": {"adsorbate N (which had bonds to 2 C and 1 Zr) to surface Ti": {"ang": [2.1, 2.16], "bond_index_ICOBI": [0.58, 0.52]}, "adsorbate Zr (which had bonds to 4 N) to surface Si": {"ang": [2.85, 2.95], "bond_index_ICOBI": [0.43, 0.29]}, "adsorbate C (which had bonds to 1 C and 3 H) to surface Ti": {"ang": [2.73], "bond_index_ICOBI": [0.08]}}, "height_of_its_lowest_N_over_the_outermost_Si_ang": 0.65, "its_most_changed_bonds_free_and_adsorbed_ang": {"Zr–N": [[2.072, 2.439], [2.076, 2.396], [2.054, 2.094], [2.063, 2.059]], "C–N": [[1.449, 1.488], [1.45, 1.487], [1.449, 1.478], [1.45, 1.475]], "C–H": [[1.104, 1.087], [1.092, 1.108], [1.101, 1.087], [1.103, 1.091]]}, "largest_move_in_the_slab_but_for_H_ang": {"Ti": 0.37}, "shortest_distance_to_its_periodic_images_ang": 4.17}, "parts_of_the_energy_eV": {"straining_the_slab": 0.67, "straining_the_adsorbate": 3.3, "between_its_periodic_images_without_the_slab": -0.02, "joining_the_two_in_those_shapes": -7.44}, "rVV10's_term_within_the_whole_eV": -1.28, "bader_charges_e": {"net_on_the_adsorbate's_atoms": -0.3, "at_its_closest_bonds_before_and_after": {"adsorbate N (which had bonds to 2 C and 1 Zr)": [-1.26, -1.25], "adsorbate Zr (which had bonds to 4 N)": [2.37, 2.19], "surface Si": [-0.59, -0.81], "adsorbate C (which had bonds to 1 C and 3 H)": [0.04, -0.05]}}, "dipole_of_the_free_adsorbate_debye": 0.41, "work_function_clean_and_covered_eV": [4.15, 3.3], "d_band_centre_of_the_clean_site_from_the_fermi_level_eV": {"Ti": 0.96}, "other_relaxed_structures": [{"binding": "2 of its N are each bonded to 1 Ti of the surface; its Zr is bonded to 2 Si of the surface; 1 of its H is bonded to 1 Ti of the surface.", "closest_bonds": ["adsorbate N (which had bonds to 2 C and 1 Zr) to surface Ti, 2.10 Å", "adsorbate N (which had bonds to 2 C and 1 Zr) to surface Ti, 2.15 Å"], "energy_from_the_same_zero_eV": -3.4}], "structure": {"about": "In Å, from the slab's nearest atom, with z along the outward normal.", "cell_ang": [[12.547, 0.0, 0.0], [-1.763, 12.492, 0.0], [0.0, 0.0, 30.0]], "adsorbate": ["Zr -2.07 -0.97 2.33", "C -2.28 0.85 5.73", "C -3.21 0.35 4.63", "N -2.81 0.70 3.28", "C -3.16 2.06 2.94", "H -1.28 0.41 5.62", "H -2.17 1.93 5.69", "H -2.66 0.58 6.72", "H -4.24 0.70 4.83", "H -3.28 -0.75 4.70", "H -2.68 2.34 1.99", "H -4.25 2.20 2.84", "H -2.79 2.79 3.68", "C -0.88 -4.83 2.48", "C -0.31 -3.45 2.82", "N -1.26 -2.54 3.46", "C -1.39 -2.87 4.86", "H -1.77 -4.71 1.84", "H -1.23 -5.39 3.35", "H -0.11 -5.46 2.01", "H 0.58 -3.58 3.47", "H 0.06 -3.01 1.89", "H -1.90 -3.83 5.03", "H -1.96 -2.11 5.40", "H -0.41 -2.94 5.34", "C -4.72 -3.29 4.19", "C -4.50 -3.19 2.69", "N -4.30 -1.83 2.13", "C -5.40 -0.98 2.63", "H -5.71 -2.95 4.49", "H -3.98 -2.72 4.76", "H -4.63 -4.34 4.49", "H -3.63 -3.79 2.41", "H -5.37 -3.67 2.21", "H -5.42 -0.96 3.72", "H -6.38 -1.34 2.28", "H -5.28 0.05 2.28", "C 1.44 -0.67 4.12", "C 1.31 -0.58 2.60", "N 0.10 0.12 2.09", "C 0.09 1.45 2.73", "H 2.25 -1.35 4.37", "H 0.52 -1.05 4.56", "H 1.67 0.30 4.57", "H 1.34 -1.58 2.18", "H 2.20 -0.06 2.21", "H 1.06 1.94 2.60", "H -0.13 1.39 3.80", "H -0.66 2.10 2.28"], "nearest_atoms_of_the_slab": ["Ti 0.00 0.00 0.00", "Ti -4.32 -1.68 -0.02", "Ti -0.97 -4.94 -0.24", "Ti -3.37 2.94 -0.26", "Si -6.04 -3.90 -0.34", "Si -0.70 2.57 -0.33", "Si -5.25 0.92 -0.28", "Si 1.85 -1.75 -0.57", "Si -3.53 -4.12 -0.38", "Si -1.67 -2.11 -0.24", "Si 1.72 -5.41 -0.27", "Si -2.63 0.33 -0.26", "Si 1.90 2.14 -0.29", "Si 0.10 -7.44 -0.31", "Si -8.25 -0.93 -0.36", "Si -2.46 -7.12 -0.31", "Si 3.28 -5.64 1.44", "Ti -5.09 -6.33 -0.31", "Ti 3.73 -3.46 -0.19", "Si -6.05 3.57 -0.28", "Ti 4.71 1.58 -0.25"]}}, "as_the_other_functionals_relaxed_it": {"rev-vdW-DF2": {"lattice_longer_by_percent": 0.6, "bond_from_its_N_to_Ti_ang": 2.11, "clean_slab's_largest_move_from_r²SCAN+rVV10's_scaled_one_ang": 0.3}, "optB88-vdW": {"lattice_longer_by_percent": 1.0, "binding": "2 of its N are each bonded to 1 Ti of the surface; its Zr is bonded to 2 Si of the surface.", "bond_from_its_N_to_Ti_ang": 2.12, "clean_slab's_largest_move_from_r²SCAN+rVV10's_scaled_one_ang": 0.3}}, "orbital_levels_from_the_vacuum_eV": {"about": "An empty level within 1.2 eV of the vacuum is left out.", "r²SCAN+rVV10": {"free_adsorbate": {"highest_filled": -4.65}}}, "runs_below": "They are those on the slab with its adsorbate, and any that ran out of memory. The references' had like inputs, and are left out with their warnings. The first steps were stopped after six on purpose, which the DFT code can call a failure.", "run_times": ["relaxations with a learned potential, and not DFT, 2 runs (145 atoms): 29 to 71 s each on one shared H100.", "search for poses with the learned potential PET-MAD-S 1.6.0 and D3, 2 runs (145 atoms): 2,433 to 2,548 s each on 16 vCPUs (AMD EPYC).", "r²SCAN+rVV10 first steps from several poses in the DFT code, 6 runs (145 atoms): 528 to 2,819 s each on 8 vCPUs (AMD EPYC, Intel Xeon).", "r²SCAN+rVV10 relaxation, 5 runs (145 atoms): 1,126 to 2,273 s each on 8 vCPUs (Intel Xeon).", "r²SCAN+rVV10 single point, 4 runs (145 atoms): 256 to 1,920 s each on 16 vCPUs (AMD EPYC, Intel Xeon).", "rev-vdW-DF2 relaxation (145 atoms): 1,416 s on 8 vCPUs (Intel Xeon).", "rev-vdW-DF2 single point (145 atoms): 108 s on 16 vCPUs (Intel Xeon).", "vdW-DF2 relaxation (145 atoms): 563 s on 8 vCPUs (AMD EPYC).", "vdW-DF2 single point (145 atoms): 219 s on 16 vCPUs (Intel Xeon).", "optB88-vdW relaxation (145 atoms): 2,364 s on 8 vCPUs (Intel Xeon).", "optB88-vdW single point (145 atoms): 116 s on 16 vCPUs (Intel Xeon)."]}